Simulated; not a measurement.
{"property": "binding of a point defect to a dislocation", "host": "GaAs", "host_structure": "zinc-blende", "dislocation": "perfect 60° dislocation", "burgers_vector": "1/2⟨110⟩, 4.01 Å long", "line": "⟨110⟩", "glide_plane": "{111}", "core": "Ga core", "form": "glide set, with a 5/7 ring and a single period (rings as seen along the line)", "defect": "Cd in place of Ga", "series": ["Substitutes for Ga, and its vacancy, at the perfect 60° dislocation (Ga core) in GaAs, by defect", "Cd in place of Ga at the dislocations of GaAs, by dislocation"], "definition": "The defect's energy in the perfect crystal less that at its best place found at the core, each over the same cell without it, so that a positive value means attraction. The defect is defined by the atoms added and removed, and may take any shape. The main value has the Fermi level at the middle of each method's own gap, and on each side the charge that HSE06 makes stable there, among those found. The cores' own bands keep their filling.", "cell": "A periodic cell of 576 atoms, 16.0 Å long along the line, has two straight dislocations of opposite sign. Each lies 20 Å from the nearest other, and the cell was strained to cancel its mean stress, except along the line. They were begun undissociated, and the cell is too small for widely split partials. The two cores are chemically unlike, and can carry opposite charges, which shifts each one's electrostatic potential. One dislocation takes the defect.", "method": "Plane-wave PAW DFT in our DFT code, at 0 K, with no vibrations or spin–orbit coupling. Every run has a cutoff of 330 eV (the middle of its fade, and below the program's default for many elements), with our DFT code's larger frozen core for As, and Gaussian smearing of 0.01 eV. r²SCAN relaxed the structures, at its own lattice. The values in HSE06 and a dielectric-dependent r²SCAN hybrid (8.6% exact exchange, which is 1/ε∞ in r²SCAN) are single points on those. Each supercell's energy follows our DFT code's search for lower electronic states, magnetic ones included. The reference is a perfect supercell of 576 atoms with the same length along the line. Forces are under 0.02 eV/Å, at the k-point (¼, ¼, ¼). Charged cells have Kumagai and Oba's correction, with r²SCAN's static permittivity (a mean of 13.7), and the two cells are aligned by the potential at the atoms farthest from the cores. A charge counts only where our own test finds its carriers bound to the defect, and not spread through the cell or along a core. A carrier that only a hybrid's own relaxation would trap is missed.", "search": "At the core the learned potential PET-MAD made 56 relaxations, from unlike sites and from random leaps. At each charge of the main search another learned potential relaxed 36 starts. DFT relaxed 19 structures: the lowest of those and some sites picked for their strain or bonding, and at other charges its own lowest and some with a bond opened. The perfect crystal was searched likewise, with 4 in DFT.", "known_errors": "This kind of calculation missed its small check against measurements. In Si, r²SCAN binds neutral O 44% and neutral B 90% more strongly than measured, and neutral Au 53% more weakly, though measurements average over sites. A weaker check of sites, mostly against images of nitride alloys, passed with 9 of 10: in eight cases in GaN, AlN and diamond (four from one experiment) r²SCAN puts the solute on the observed side of the core, as its size alone would, and in GaN it picks the dislocation that gathers more Al, but not the one that gathers more Mg. Binding energies in other hosts, and the charge levels, are unchecked. In 15 repeats, a cell with 1.8 times the atoms changed r²SCAN's binding by 0.025 eV (3%) on average, and by up to 0.08 eV (20%) for a charged dopant in GaAs. In 5, a longer line changed it by 0.016 eV (1%) on average. In 29 random cases, two searches from different seeds, one twice as wide and neither with exchanges of atoms, gave main values within 0.05 eV in 25. For a vacancy and an interstitial in SiC they differed by 0.6 and 0.7 eV (19 and 66%). In 6 cases the energy at some charge differed by over 0.1 eV, so the other charges and the levels are less sure. On 67 bindings in 14 semiconductors, r²SCAN in VASP differed by 0.024 eV (2%) on average, and at most by 0.18 eV (43%), for Cu in InP. That leaves out five in which VASP ended in another spin state, and those in which it gave no value. In 58 tests of r²SCAN, PBEsol and RPBE on small cells, these settings gave forces within 0.5% of those at 600 eV with the default cores.", "doubts": ["A charged defect's binding here includes the electrostatic potential of a charged line, which depends on the distance to the other core, and in a real crystal on its screening."], "charge": {"at_the_core": -1, "in_the_perfect_crystal": -1}, "binding_energy_eV": {"r²SCAN": 0.69, "HSE06": 0.71, "dielectric-dependent r²SCAN hybrid": 0.71}, "agreement": "All find attraction. They span 0.02 eV, or 3% of their mean size.", "by_charge": {"+3": {"r²SCAN at the core": "leaves holes in a band", "r²SCAN in the perfect crystal": "not calculated"}, "+1": {"r²SCAN at the core": "3 As + 3 Ga at 2.58–3.02 Å, 0.0 μB", "r²SCAN in the perfect crystal": "leaves holes in a band"}, "0": {"r²SCAN at the core": "2 As + 1 Ga at 2.51–2.60 Å, 1.0 μB, and metastable, as freeing carriers to a band gains 0.18 eV", "r²SCAN in the perfect crystal": "leaves holes in a band"}, "−1": {"r²SCAN at the core": "4 As at 2.62–2.69 Å, 0.0 μB", "r²SCAN in the perfect crystal": "4 As at 2.58 Å, 0.0 μB", "binding_eV": {"r²SCAN": 0.69, "HSE06": 0.71}}}, "charge_levels": {"about": "Transitions between the charges that count, in eV above the perfect crystal's valence edge, so with no shallow, hydrogen-like ones. HSE06 has only the charges that r²SCAN makes stable, or nearly so, in or near its gap, at the core or in the crystal. The core's are given only within the window in which the clean core stays neutral, as judged by the clean array's bands and by opening or forming a bond to trap two carriers, with like trials of one.", "r²SCAN": {"crystal's_gap": 0.96, "in_the_perfect_crystal": "none found", "window": [0.16, 0.72], "at_the_core": "none found", "binding_eV_with_the_Fermi_level_at_the_window's_ends": [0.69, 0.69]}, "HSE06": {"crystal's_gap": 1.36, "in_the_perfect_crystal": "none found", "window": [0.17, 1.08], "at_the_core": {"+1/−1": 0.25}, "binding_eV_with_the_Fermi_level_at_the_window's_ends": [0.87, 0.71]}}, "by_place": {"about": "r²SCAN's binding at each unlike place that it relaxed, with the charge −1 there and in the perfect crystal.", "columns": ["x from the core's middle (Å)", "y", "the clean site's volume (% over the crystal's)", "nearest atoms", "binding (eV)"], "rows": [[2.3, -2.7, 10.3, "4 As at 2.62–2.69 Å", 0.69], [-1.4, -2.7, 8.7, "4 As at 2.61–2.69 Å", 0.69], [-0.2, 0.8, 16.6, "2 As + 2 Ga at 2.53–2.93 Å", 0.39], [-9.5, -9.4, 0.2, "4 As at 2.58 Å", 0.0, "between the dislocations"], [2.1, 0.7, -1.6, "1 Ga + 3 As at 2.52–2.64 Å", -0.1], [1.8, 4.0, -6.6, "4 As at 2.52–2.56 Å", -0.53]]}, "structures_in_r²SCAN": {"about": "Of the main states. Atoms are given in Å from the guest, with z along the line, and at the core y normal to {111}. The crystal's nearest neighbours are 2.45 Å apart. A Löwdin charge depends on its basis, and suits only a comparison of the two places.", "clean_core": {"period_ang": 4.01, "in_8.02_ang_of_line": {"rings_of_3_4_5_or_7_atoms": {"5": 2, "7": 6}, "atoms_without_their_four_usual_neighbours": {"Ga bonded to 2 As and 1 Ga": 2, "Ga bonded to 3 As and 1 Ga": 2}}, "shortest_and_longest_bonds_ang": {"Ga–As": [2.38, 2.65], "Ga–Ga": [2.42, 2.42]}, "least_and_greatest_bond_angle_deg": [93, 143]}, "at_the_core": {"ang_from_the_core's_middle": 3.5, "side": "away from the extra half-plane (stretched)", "clean_site's_Voronoi_volume_percent_over_the_crystal's": 10.3, "clean_site's_neighbours": {"As": 4}, "electron's_potential_energy_at_the_clean_site_over_the_far_atoms'_eV": -0.25, "nearest_atoms": "4 As at 2.62–2.69 Å", "ang_off_its_site": 0.17, "host_atoms_that_moved_over_0.3_bonds": 0, "Lowdin_charge_e": 1.26, "moment_added_to_the_cell_muB": 0.0, "charge_correction_eV": 0.05, "atoms": ["Cd 0.00 0.00 0.00", "As 1.34 -0.92 -2.05", "As 1.36 -0.89 2.07", "As 0.86 2.51 0.30", "As -2.56 -0.74 -0.34", "Ga -0.10 3.51 -1.65", "Ga 0.21 -0.01 -4.00", "Ga 0.22 0.00 4.02", "Ga 1.17 -3.35 1.99", "Ga -2.46 -3.25 -0.24", "Ga 1.17 -3.36 -2.07", "Ga -3.83 -0.05 1.62", "Ga 3.73 -0.13 -1.94", "Ga -0.09 3.54 2.30", "Ga 3.74 -0.12 2.11"]}, "in_the_perfect_crystal": {"nearest_atoms": "4 As at 2.58 Å", "ang_off_its_site": 0.0, "host_atoms_that_moved_over_0.3_bonds": 0, "Lowdin_charge_e": 1.29, "moment_added_to_the_cell_muB": 0.0, "charge_correction_eV": 0.06, "atoms": ["Cd 0.00 0.00 0.00", "As 1.22 -0.86 2.10", "As 1.22 -0.86 -2.10", "As 0.00 2.58 0.00", "As -2.43 -0.86 0.00", "Ga 0.03 -0.02 4.02", "Ga 0.03 -0.02 -4.02", "Ga -3.50 -0.02 -2.00", "Ga -3.50 -0.02 2.00", "Ga -1.15 3.31 2.00", "Ga -1.15 3.31 -2.00", "Ga 2.31 3.31 0.00", "Ga -2.35 -3.28 0.00", "Ga 3.48 -0.02 2.03", "Ga 3.48 -0.02 -2.03", "Ga 1.18 -3.28 2.03", "Ga 1.18 -3.28 -2.03"]}}, "run_times": ["r²SCAN relaxation of the host alone in the dipole's cell, with a search for lower electronic states, in our DFT code (576 atoms): 45 s on one H200.", "a search of a defect's sites and shapes, with the learned potential PET-MAD, 2 runs (576 atoms): 208 to 270 s each on 16 vCPUs (AMD EPYC).", "r²SCAN relaxation of the defect in the dipole's cell, with a search for lower electronic states, in our DFT code, 19 runs (576 atoms): 47 to 149 s each on one H100.", "relaxations with a learned potential, and not DFT, 7 runs (576 atoms): 4 to 10 s each on one shared H100.", "r²SCAN relaxation of the host after the guest has left, in the dipole's cell, with a search for lower electronic states, in our DFT code (576 atoms): 59 s on one H100.", "HSE06 single point of the defect in the dipole's cell, with a search for lower electronic states, in our DFT code, 2 runs (576 atoms): 101 to 103 s each on one H100.", "HSE06 single point of the host alone in the dipole's cell, with a search for lower electronic states, in our DFT code (576 atoms): 92 s on one H200.", "r²SCAN relaxation of carriers that the clean core traps, in the dipole's cell, with a search for lower electronic states, in our DFT code, 5 runs (576 atoms): 67 to 129 s each on one H100.", "r²SCAN relaxation of carriers that the clean core traps, in the dipole's cell, with a search for lower electronic states, in our DFT code (576 atoms): 73 s on one H200.", "dielectric-dependent r²SCAN hybrid single point of the defect in the dipole's cell, with a search for lower electronic states, in our DFT code (576 atoms): 130 s on one H100.", "dielectric-dependent r²SCAN hybrid single point of the host alone in the dipole's cell, with a search for lower electronic states, in our DFT code (576 atoms): 111 s on one H200.", "r²SCAN relaxation of the host alone in the perfect supercell, with a search for lower electronic states, in our DFT code (576 atoms): 41 s on one H100.", "r²SCAN relaxation of the defect in the perfect supercell, with a search for lower electronic states, in our DFT code, 4 runs (576 atoms): 44 to 88 s each on one H100.", "HSE06 single point of the defect in the perfect supercell, with a search for lower electronic states, in our DFT code (576 atoms): 101 s on one H100.", "HSE06 single point of the host alone in the perfect supercell, with a search for lower electronic states, in our DFT code (576 atoms): 87 s on one H200.", "dielectric-dependent r²SCAN hybrid single point of the defect in the perfect supercell, with a search for lower electronic states, in our DFT code (576 atoms): 128 s on one H100.", "dielectric-dependent r²SCAN hybrid single point of the host alone in the perfect supercell, with a search for lower electronic states, in our DFT code (576 atoms): 114 s on one H200."]}